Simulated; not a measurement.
{"reaction": "[Al(H₂O)₆]³⁺ + C₆H₆NO₆³⁻ ⇌ [Al(C₆H₆NO₆)(H₂O)₂] + 4 H₂O", "what": "Binding of C₆H₆NO₆³⁻, to give Al(III) with 1 × nitrilotriacetate, at a net charge of 0", "ligand": {"name": "nitrilotriacetate", "as_a_neutral_molecule": "C₆H₉NO₆", "SMILES_without_its_movable_protons,_and_with_its_donors_numbered": "[N:1](CC([O-:4])=[O:5])(CC([O-:6])=[O:7])CC([O-:2])=[O:3]"}, "about": "An equilibrium in water at 25 °C and infinite dilution, of the sort that decides what wet etches, cleans and polishes dissolve and keep in solution. A complex here has one central atom, and is given in its lowest form found, with whatever number of bound waters that has. Ions and ligands are crossed to fill series, so many of these species would really precipitate, polymerise or react further, or form too slowly to be seen, and none of that is considered.", "series": ["Binding of C₆H₆NO₆³⁻, to give M(III) with 1 × nitrilotriacetate, at a net charge of 0", "Binding of L, with a charge of −3, to give Al(III) with 1 × L, at a net charge of 0", "Binding of C₆H₆NO₆³⁻, to give Al(III) with n × nitrilotriacetate, at a net charge of +3 − 3n"], "method": {"solvent": "There are two models of the water, both inside a continuum. The fuller one gives each solute 12 explicit outer waters, beyond any that are bound to its centre. The other has no outer waters. The continuum has no hydrogen bonds, and hydrates small or highly charged ions too weakly, so without outer waters a reaction that neutralises charge is often too favourable by many powers of ten.", "structures": "The learned potential OrbMol-v2, with a cheap continuum and corrections from DFT, searched the number of bound waters, the donors, the protons' places, the shape and the conformation. The lowest forms were then relaxed in B3LYP-D4 by PySCF, in C-PCM water with SMD's radii, with def2-SVP on H to F, def2-TZVP on heavier atoms (less the main groups' f functions), and diffuse functions on N, chalcogens and halogens. They were ranked by their free energy in ωB97M-V, the main method, less 8 kJ/mol for each bound water, which is our estimate of its gain from outer waters. The lowest was given outer waters, as were any close second and any likely form with one or two more bound waters, which may last only among outer ones. The lowest of those was then taken, by that method and the potential's vibrations, or by DFT's own where those were in doubt. It's used in every method. The model with no outer waters uses the form from which that cluster was begun, which needn't be its own lowest. Except under its clusters, a species is described below as it is with no outer waters.", "outer_waters": "The learned potential searched about 250 arrangements of the outer waters on that form, and B3LYP-D4 relaxed the whole of the likeliest cluster in which the solute keeps its protons and ligands. Its vibrations are from one-sided differences of DFT's forces, less the potential's estimate of their anharmonic error. A solute X has the chemical potential of X(H₂O)₁₂, less that of (H₂O)₁₂ at a twelfth of the liquid's concentration. One minimum so stands for the liquid's many arrangements. Bound waters may come off as it relaxes, which leaves more than 12 outer ones, and those further ones are subtracted at water's own chemical potential. The solute's conformation isn't searched again among the waters, so it may keep an inner hydrogen bond that they would really open. A free ligand, or an ion with only water's ligands, usually has the mean of two or three independent searches. Any CCSD(T) value with outer waters is ωB97M-V's, plus what CCSD(T) changes in the reaction without them, in which each proton is for this counted as H₃O⁺ less H₂O. There is none if a species has another form among the waters.", "free_energies": "All methods share the terms for nuclear motion: a rigid rotor with B3LYP-D4's unscaled harmonic vibrations, from differences of its forces, with Grimme's free-rotor entropy for modes under about 100 cm⁻¹. Small imaginary wavenumbers, which waters' nearly free turns often give, count as real. The terms include the spin's multiplicity and the symmetry number, which for a complex and its clusters is that of its donors on the nearest ideal polyhedron, halved if it's chiral and its ligand isn't. A linear complex has the whole molecule's, if that is larger. Other forms, conformers and orbital degeneracy aren't counted. Solutes are at 1 mol/L, and water is the pure liquid.", "energies": "Final energies are single points by PySCF, in the def2-TZVPD basis with density fitting, in SMD's continuum of water at 25 °C, with SMD18's radii for Br and I and at least 2 Å for each metal. Elements past Kr have def2's scalar-relativistic core potentials, and there is no other relativity, no spin–orbit coupling and no counterpoise correction. The second continuum is C-PCM, with 1.2 times the van der Waals radii (1.32 Å for H, and at least 2.4 Å for metals) and no surface tensions. The values in a vacuum are on the same structures. There most ions with two or more negative charges don't bind their last electrons, which only the basis holds in.", "water": "With outer waters, a water molecule's chemical potential is the step from (H₂O)₁₂ to (H₂O)₁₃, by the means of about 16 searches of each. Without them, it's that of one molecule in the continuum, at 55.34 mol/L.", "properties": "Charges, spins and Wiberg's bond orders are of ωB97M-V's orbitals in SMD, in intrinsic atomic orbitals that are built on the free atoms' Hartree–Fock orbitals. The frontier levels are that calculation's too, where the lowest empty one is often a diffuse state, and the dipole is about the centre of mass.", "tests": "Of 464 species that were searched again with twice the starts, 13 came out over 14 kJ/mol lower with outer waters, which is 2.5 powers of ten in a constant, and 13 as much higher. The largest fall was 25 kJ/mol. Of 925 searches of outer waters on ions that had several, 1 ended over 25 kJ/mol above their middle one, or the lower of two. Such a stray is left out, but wouldn't be noticed in a complex with a ligand, which nearly always has only one. In 189 reactions with no outer waters, ωB97M-V/def2-QZVPPD was 2.9 kJ/mol from the main method on average (4.2% of their free energies' mean size). In 189 reactions with no outer waters, ωB97M-V by Psi4 was 0.9 kJ/mol from the main method on average (1.3% of their free energies' mean size).", "runs": "The runs below include those on rival forms, whose warnings needn't apply to the forms that are used."}, "results": [{"model": "with 12 outer waters", "equation": "[Al(H₂O)₆]³⁺ + C₆H₆NO₆³⁻ ⇌ [Al(C₆H₆NO₆)(H₂O)₂] + 4 H₂O", "known_error": "Against 553 binding constants that were measured, or follow from measured constants, ωB97M-V's values with 12 outer waters were 2.5 powers of ten off on average (50% of their mean size), with a mean error of +1.8. The other methods' average misses were: PBE0-D3(BJ) 3.3, r²SCAN-D4 2.9, CCSD(T) 2.5 (on 131). Between like-charged cases that differ only in the ion or the ligand, the 2741 changes were off by 67% of their measured mean size, and 92% of the 1754 of a power of ten or more had the right sign. Within one oxidation state, the 2708 changes were off by 67% of their measured mean size, and 92% of the 1736 of a power of ten or more had the right sign. The check of ωB97M-V, whose marks were 2 powers of ten, 50% and 85%, was missed. For the 80 with a ligand that we class, like this one, as binding by three or more donors, the mean error was +6.2, with a standard deviation of 4.0. For the 7 with this case's charges, the mean error was +5.8, with a standard deviation of 2.9. For the 10 with this ion, the mean error was +3.8, with a standard deviation of 4.7. For the 9 with this ligand, the mean error was +6.3, with a standard deviation of 2.3.", "scatter": "Independent searches of one solute's outer waters scatter by about 6 kJ/mol, which here is a standard deviation of about 1.3 in the value.", "log₁₀ K of binding": {"ωB97M-V": 22.7, "PBE0-D3(BJ)": 26.2, "r²SCAN-D4": 23.5}, "agreement": "The 3 methods agree in sign, and span 3.5, or 15% of ωB97M-V's value. They share the structures and the model of the water, whose errors aren't in that spread."}, {"model": "with no outer waters", "equation": "[Al(H₂O)₆]³⁺ + C₆H₆NO₆³⁻ ⇌ [Al(C₆H₆NO₆)(H₂O)₂] + 4 H₂O", "known_error": "Against 553 binding constants that were measured, or follow from measured constants, ωB97M-V's values with no outer waters were 9.3 powers of ten off on average (185% of their mean size), with a mean error of +9.3. The other methods' average misses were: PBE0-D3(BJ) 10.0, r²SCAN-D4 10.1, LC-ωPBE-D3(BJ) 10.4, CCSD(T) 9.1 (on 188). Between like-charged cases that differ only in the ion or the ligand, the 2741 changes were off by 121% of their measured mean size, and 93% of the 1754 of a power of ten or more had the right sign. Within one oxidation state, the 2708 changes were off by 120% of their measured mean size, and 93% of the 1736 of a power of ten or more had the right sign. The check of ωB97M-V, whose marks were 2 powers of ten, 50% and 85%, was missed. For the 80 with a ligand that we class, like this one, as binding by three or more donors, the mean error was +16.8, with a standard deviation of 9.9. For the 7 with this case's charges, the mean error was +27.5, with a standard deviation of 6.1. For the 10 with this ion, the mean error was +20.4, with a standard deviation of 11.9. For the 9 with this ligand, the mean error was +24.1, with a standard deviation of 7.1.", "log₁₀ K of binding": {"ωB97M-V": 46.5, "PBE0-D3(BJ)": 47.4, "r²SCAN-D4": 44.9, "LC-ωPBE-D3(BJ)": 49.3}, "agreement": "The 4 methods agree in sign, and span 4.4, or 9% of ωB97M-V's value. They share the structures and the model of the water, whose errors aren't in that spread.", "in_another_continuum": {"ωB97M-V in C-PCM": 64.7}}], "free_energy's_parts_kJ_per_mol": {"ωB97M-V energy in a vacuum": -3415.9, "ωB97M-V SMD solvation": 3218.6, "B3LYP-D4 nuclear motion, with spin and symmetry": -68.3, "total with no outer waters": -265.6, "ωB97M-V change to the model with outer waters": 136.2, "total with 12 outer waters": -129.3}, "species": [{"species": "[Al(H₂O)₆]³⁺", "spin": "singlet", "coordination_number": 6, "shape": "octahedral", "bonds_to_the_centre": [{"donor": "H₂O", "B3LYP-D4_lengths_Å": [1.901, 1.901, 1.902, 1.902, 1.902, 1.903], "ωB97M-V_bond_orders": [0.38, 0.38, 0.38, 0.38, 0.37, 0.38]}], "ωB97M-V_charges_e": {"Al": 1.6, "H₂O, on average": 0.23}, "most_positive_proton": {"on": "O", "ωB97M-V_charge_e": 0.462, "B3LYP-D4_bond_length_Å": 0.973}, "ωB97M-V_levels_eV": {"highest filled": -13.354, "lowest empty": 0.156}, "ωB97M-V_dipole_D": 2.11, "ωB97M-V_SMD_solvation_energy_kJ_per_mol": -1971.8, "B3LYP-D4_zero_point_energy_kJ_per_mol": 400.5, "B3LYP-D4_symmetric_stretch_of_the_bonds_to_the_centre_cm⁻¹": 475, "symmetry_number": 24, "searched": {"relaxations by the learned potential": 264, "constitutions ranked by DFT": 7, "forms that DFT began to relax": 2}, "its_clusters_with_outer_waters": [{"hydrogen_bonds_given_to_the_outer_waters": 12, "hydrogen_bonds_taken_from_them": 1, "ωB97M-V_charge_on_them_e": 1.05, "B3LYP-D4_bonds_to_the_centre_Å": {"H₂O": [1.897, 1.899, 1.904, 1.906, 1.91, 1.936]}, "ωB97M-V_chemical_potential_less_that_with_no_outer_waters_kJ_per_mol": -100.9}, {"hydrogen_bonds_given_to_the_outer_waters": 12, "hydrogen_bonds_taken_from_them": 1, "ωB97M-V_charge_on_them_e": 1.06, "B3LYP-D4_bonds_to_the_centre_Å": {"H₂O": [1.897, 1.903, 1.908, 1.912, 1.913, 1.917]}, "ωB97M-V_chemical_potential_less_that_with_no_outer_waters_kJ_per_mol": -102.1}, {"hydrogen_bonds_given_to_the_outer_waters": 12, "hydrogen_bonds_taken_from_them": 1, "ωB97M-V_charge_on_them_e": 1.04, "B3LYP-D4_bonds_to_the_centre_Å": {"H₂O": [1.903, 1.906, 1.907, 1.907, 1.916, 1.925]}, "ωB97M-V_chemical_potential_less_that_with_no_outer_waters_kJ_per_mol": -100.4}]}, {"species": "C₆H₆NO₆³⁻", "spin": "singlet", "ωB97M-V_most_negative_donor's_charge_e": -0.8, "ωB97M-V_levels_eV": {"highest filled": -8.394, "lowest empty": 1.098}, "ωB97M-V_dipole_D": 8.41, "ωB97M-V_SMD_solvation_energy_kJ_per_mol": -1629.6, "B3LYP-D4_zero_point_energy_kJ_per_mol": 333.8, "symmetry_number": 3, "searched": {"relaxations by the learned potential": 264, "constitutions ranked by DFT": 1, "forms that DFT began to relax": 5}, "its_clusters_with_outer_waters": [{"hydrogen_bonds_given_to_the_outer_waters": 0, "hydrogen_bonds_taken_from_them": 13, "ωB97M-V_charge_on_them_e": -0.99, "ωB97M-V_chemical_potential_less_that_with_no_outer_waters_kJ_per_mol": -47.3}, {"hydrogen_bonds_given_to_the_outer_waters": 0, "hydrogen_bonds_taken_from_them": 12, "ωB97M-V_charge_on_them_e": -0.97, "ωB97M-V_chemical_potential_less_that_with_no_outer_waters_kJ_per_mol": -48.7}, {"hydrogen_bonds_given_to_the_outer_waters": 0, "hydrogen_bonds_taken_from_them": 12, "ωB97M-V_charge_on_them_e": -0.95, "ωB97M-V_chemical_potential_less_that_with_no_outer_waters_kJ_per_mol": -50.7}]}, {"species": "[Al(C₆H₆NO₆)(H₂O)₂]", "spin": "singlet", "coordination_number": 6, "shape": "octahedral", "opposite_each_other": ["H₂O and amine N of C₆H₆NO₆", "H₂O and carboxyl O of C₆H₆NO₆", "carboxyl O of C₆H₆NO₆ and carboxyl O of C₆H₆NO₆"], "bonds_to_the_centre": [{"donor": "carboxyl O of C₆H₆NO₆", "B3LYP-D4_lengths_Å": [1.857, 1.871, 1.871], "ωB97M-V_bond_orders": [0.43, 0.42, 0.42]}, {"donor": "amine N of C₆H₆NO₆", "B3LYP-D4_lengths_Å": [2.076], "ωB97M-V_bond_orders": [0.29]}, {"donor": "H₂O", "B3LYP-D4_lengths_Å": [1.901, 1.957], "ωB97M-V_bond_orders": [0.37, 0.34]}], "ωB97M-V_charges_e": {"Al": 1.45, "C₆H₆NO₆": -1.89, "H₂O, on average": 0.22}, "most_positive_proton": {"on": "O", "ωB97M-V_charge_e": 0.457, "B3LYP-D4_bond_length_Å": 0.973}, "ωB97M-V_levels_eV": {"highest filled": -10.264, "lowest empty": 0.57}, "ωB97M-V_dipole_D": 14.0, "ωB97M-V_SMD_solvation_energy_kJ_per_mol": -259.6, "B3LYP-D4_zero_point_energy_kJ_per_mol": 486.2, "symmetry_number": 1, "searched": {"relaxations by the learned potential": 308, "constitutions ranked by DFT": 32, "forms that DFT began to relax": 9}, "other_forms": [{"form": "[Al(C₆H₆NO₆)(H₂O)]", "spin": "singlet", "shape": "trigonal bipyramidal", "donors": {"amine N of C₆H₆NO₆": 1, "carboxyl O of C₆H₆NO₆": 3, "H₂O": 1}, "free_energy_above_it_with_no_outer_waters_kJ_per_mol": {"ωB97M-V": 17.8, "PBE0-D3(BJ)": 13.1, "r²SCAN-D4": 19.9, "LC-ωPBE-D3(BJ)": 15.8}}], "B3LYP-D4_harmonic_wavenumbers_cm⁻¹": "49 74 90 105 116 146 150 194 212 229 266 279 290 296 308 325 337 342 350 354 408 419 469 484 524 531 535 558 575 641 649 695 703 746 763 763 927 936 958 969 976 986 1021 1123 1138 1228 1292 1304 1332 1335 1350 1363 1374 1386 1423 1425 1461 1586 1591 1678 1689 1698 3081 3083 3086 3141 3146 3146 3733 3736 3803 3813", "B3LYP-D4_atoms_Å": "Al 0.000 0.000 0.000; N 0.393 0.705 1.913; C 0.178 -0.456 2.806; C 0.493 -1.749 2.051; O 0.436 -1.654 0.759; O 0.739 -2.791 2.659; C 1.821 1.139 1.890; C 2.488 0.961 0.527; O 1.758 0.443 -0.404; O 3.662 1.303 0.377; C -0.535 1.841 2.112; C -0.856 2.490 0.763; O -0.654 1.732 -0.269; O -1.309 3.633 0.706; H 0.772 -0.390 3.728; H -0.884 -0.506 3.086; H 2.403 0.564 2.624; H 1.902 2.198 2.171; H -0.138 2.586 2.815; H -1.488 1.466 2.514; O -0.195 -0.629 -1.783; O -1.860 -0.492 0.360; H -1.071 -0.717 -2.197; H 0.431 -0.345 -2.472; H -2.595 0.018 -0.020; H -2.133 -1.424 0.398", "its_clusters_with_outer_waters": [{"hydrogen_bonds_given_to_the_outer_waters": 4, "hydrogen_bonds_taken_from_them": 5, "ωB97M-V_charge_on_them_e": 0.12, "B3LYP-D4_bonds_to_the_centre_Å": {"carboxyl O of C₆H₆NO₆": [1.871, 1.894, 1.905], "amine N of C₆H₆NO₆": [2.112], "H₂O": [1.849, 1.896]}, "ωB97M-V_chemical_potential_less_that_with_no_outer_waters_kJ_per_mol": -50.0}], "the_first_cluster's_B3LYP-D4_atoms_Å": "Al 0.000 0.000 0.000; N -0.099 0.161 2.104; C -0.305 -1.218 2.592; C 0.319 -2.222 1.626; O 0.523 -1.780 0.430; O 0.550 -3.379 1.990; C 1.211 0.722 2.541; C 2.227 0.773 1.406; O 1.757 0.602 0.227; O 3.423 0.996 1.642; C -1.218 1.093 2.360; C -1.316 2.101 1.218; O -0.752 1.735 0.114; O -1.929 3.162 1.369; H 0.089 -1.367 3.606; H -1.382 -1.441 2.609; H 1.624 0.148 3.382; H 1.076 1.757 2.889; H -1.120 1.613 3.323; H -2.164 0.533 2.369; O 0.335 0.037 -1.818; O -1.761 -0.679 -0.182; H -0.362 -0.136 -2.534; H 1.248 -0.177 -2.157; H -2.427 -0.185 -0.735; H -1.892 -1.657 -0.403; O 2.802 -0.696 -2.530; H 3.137 -0.510 -3.420; H 3.497 -0.371 -1.900; O -2.450 4.564 -0.969; H -1.653 4.325 -1.491; H -2.283 4.120 -0.104; O -3.530 0.359 -1.876; H -3.813 1.313 -1.935; H -4.350 -0.158 -1.858; O 1.439 -3.045 -1.863; H 2.041 -2.337 -2.182; H 1.107 -2.704 -1.001; O 4.704 0.126 -0.731; H 5.289 0.823 -1.064; H 4.298 0.501 0.086; O -2.218 -3.155 -0.896; H -1.719 -3.872 -0.430; H -1.852 -3.173 -1.809; O -1.484 -0.412 -3.600; H -1.413 -1.394 -3.614; H -2.296 -0.199 -3.086; O -0.106 3.420 -2.009; H -0.290 2.784 -1.282; H -0.194 2.895 -2.819; O -0.730 -5.169 0.274; H -0.190 -4.629 0.890; H -0.095 -5.450 -0.425; O -0.879 -3.074 -3.320; H 0.010 -3.089 -2.880; H -0.882 -3.802 -3.958; O -4.328 2.918 -2.031; H -3.652 3.551 -1.665; H -4.469 3.200 -2.948; O 1.190 -5.768 -1.679; H 1.392 -4.818 -1.845; H 0.819 -6.096 -2.512"}], "run_times": ["a search by a learned potential (OrbMol-v2, with a cheap continuum), with single points by B3LYP-D4 in C-PCM water in PySCF, 2 runs (3 to 22 atoms): 18 to 154 s each on 8 vCPUs (AMD EPYC).", "relaxation of the likeliest forms by B3LYP-D4 in C-PCM water, in PySCF, 2 runs (19 atoms): 181 to 450 s each on 8 vCPUs (AMD EPYC).", "a search by a learned potential (OrbMol-v2, with a cheap continuum), with single points and forces by B3LYP-D4 in C-PCM water in PySCF (22 atoms): 209 s on 8 vCPUs (AMD EPYC).", "relaxation of the likeliest forms by B3LYP-D4 in C-PCM water, in PySCF (3 atoms): 17 s on 4 vCPUs (AMD EPYC).", "vibrations by B3LYP-D4 in C-PCM water, in PySCF (3 atoms): 5 s on 4 vCPUs (AMD EPYC).", "def2-TZVPD single points in PySCF, in four functionals in SMD water, and in ωB97M-V also in C-PCM and a vacuum, 7 runs (3 to 19 atoms): 11 to 880 s each on 4 vCPUs (AMD EPYC).", "vibrations by B3LYP-D4 in C-PCM water, in PySCF, 4 runs (19 to 26 atoms): 289 to 1,323 s each on 16 vCPUs (AMD EPYC, Intel Xeon).", "a search of outer waters by a learned potential (OrbMol-v2, with a cheap continuum), 7 runs (55 to 62 atoms): 811 to 1,333 s each on 32 vCPUs (AMD EPYC, Intel Xeon).", "relaxation with outer waters by B3LYP-D4 in C-PCM water, in PySCF, 6 runs (55 atoms): 886 to 1,426 s each on 16 vCPUs (AMD EPYC, Intel Xeon).", "vibrations with outer waters by B3LYP-D4 in C-PCM water, in PySCF, 16 runs (55 to 62 atoms): 1,519 to 3,486 s each on 32 vCPUs (AMD EPYC, Intel Xeon).", "def2-TZVPD single points in PySCF, in three functionals in SMD water, 3 runs (55 atoms): 827 to 2,255 s each on 16 vCPUs (AMD EPYC).", "a search by a learned potential (OrbMol-v2, with a cheap continuum), with single points by B3LYP-D4 in C-PCM water in PySCF (19 atoms): 186 s on 16 vCPUs (AMD EPYC).", "def2-TZVPD single points in PySCF, in three functionals in SMD water, 4 runs (55 to 62 atoms): 986 to 1,318 s each on 32 vCPUs (AMD EPYC, Intel Xeon).", "a search by a learned potential (OrbMol-v2, with a cheap continuum), with single points and forces by B3LYP-D4 in C-PCM water in PySCF (35 atoms): 1,024 s on 16 vCPUs (AMD EPYC).", "relaxation of the likeliest forms by B3LYP-D4 in C-PCM water, in PySCF (29 atoms): 893 s on 16 vCPUs (AMD EPYC).", "def2-TZVPD single points in PySCF, in four functionals in SMD water, and in ωB97M-V also in C-PCM and a vacuum, 4 runs (23 to 26 atoms): 543 to 924 s each on 8 vCPUs (AMD EPYC, Intel Xeon).", "relaxation with outer waters by B3LYP-D4 in C-PCM water, in PySCF (62 atoms): 632 s on 32 vCPUs (AMD EPYC)."]}